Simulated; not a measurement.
{"formula": "In6Ga2Bi", "space_group": "C2/m", "property": "optical response and colour of a metal", "method": {"name": "r²SCAN", "program": "dft", "known_error": "In our tests on 21 metals, its reflectance near 633 nm missed the measured one by 4 percentage points in the median, but by 19 to 28 in copper, TiN and AuAl₂, and in an earlier test by 38 in VN."}, "notes": ["The spectrum is that of independent particles, without local fields or spin–orbit coupling. The free electrons' damping isn't calculated, but taken as 0.1 eV. The transitions between bands are smeared by 0.1 eV, and their lifetimes, which would smooth peaks and dips, are left out.", "A reflectance is a flat surface's at normal incidence, and the colour is that of its mirror reflection in daylight. They and ε are means over polarisations. The film is free-standing and has that mean ε, and the sunlight is AM1.5G. The sphere is far smaller than the wavelength, and a value for a range is a mean over photon energy.", "The lowest plasmon is taken as the first energy at which ε₁ rises through zero with an ε₂ under 2, or under 5 if that zero is sharp. The strongest peak of energy loss can lie far higher. Over 8 eV ε₁ often grazes zero, so the plasmon can be many eV wide, and another zero could have counted. Its energy hasn't been tested against measurement."], "structure": {"cell": {"a": 11.251, "b": 4.35, "c": 10.164, "beta": 110.48}, "sites": [["In", "4i", 0.1384, 0, 0.5217], ["In", "4i", 0.2478, 0, 0.884], ["In", "4i", 0.5046, 0, 0.2674], ["Ga", "4i", 0.2338, 0, 0.2937], ["Bi", "2a", 0, 0, 0]], "relaxed_in": "r²SCAN", "starting_structure": "a calculated one from the Alexandria database"}, "values": {"unscreened_plasma_energy_of_free_electrons_eV": 6.34, "least_unscreened_plasma_energy_over_polarisations_eV": 5.75, "polarisation_of_plasmon_and_onset": "in the direction in which the crystal conducts best", "lowest_plasmon_eV": 11.41, "interband_onset_eV": null, "reflectance_percent": {"450 nm": 85, "550 nm": 85, "633 nm": 84, "650 nm": 83}, "permittivity_at_633_nm": {"ε1": -38, "ε2": 29}, "interband_ε2": {"0.5 eV": 159, "0.75 eV": 126, "1 eV": 101, "1.25 eV": 64, "1.5 eV": 48, "2 eV": 27, "3 eV": 7.8, "5 eV": 1.7}, "plasmonic_quality_−ε1/ε2_at_633_nm": 1.3, "colour_CIELAB": {"L*": 94, "a*": 0, "b*": 0, "C*": 0}, "sunlight_absorbed_by_an_opaque_piece_percent": 16, "daylight_through_a_10_nm_film_percent": 11, "width_of_hyperbolic_range_eV": 0.0, "absorption_of_a_small_sphere_in_water_um2_per_um3": {"400 to 700 nm": 5.0, "700 to 1350 nm": 1.5}, "mean_interband_ε2_from_800_to_2500_nm": 96}, "ground_state": {"method": "r²SCAN", "program": "dft", "energy_above_hull_meV_per_atom": 95, "magnetic_order": "none"}, "notes_on_the_results": {"notes": ["The free electrons' plasma energy is 6.34 eV (7.1 at 6° from a, 6.1 along b and 5.8 nearly perpendicular to the ab plane). The plasmon is given for light polarised in the direction in which the crystal conducts best. With the transitions between bands, the lowest plasmon lies at 11.41 eV, where that polarisation's ε₁ rises through zero and ε₂, with the free electrons' part, is 0.19.", "For light polarised in the direction in which the crystal conducts best, the ε₂ of the transitions between bands is already over 1 at 0.3 eV, the lowest energy that is looked at, so no onset is given. A clear window, in which it stays under 1 just above the plasmon, is looked for only where the plasmon lies under 5 eV.", "At 633 nm, depending on the polarisation, the reflectance runs from 79 to 87%, a contrast of 8 points.", "The absorption of a small sphere of it in water has no strong, clear peak between 0.5 and 5 eV, but rises to 79 μm² per μm³ by 5 eV. The sphere's plasmon needs ε₁ near −3.5 and a small ε₂."]}, "run_times": {"this_property": ["r²SCAN single point with independent-particle optics (9 atoms, 240 k-points, 120-point k-mesh for the optics, 127 bands, k·p interpolation between the k-points): 2.8 min on 4 vCPUs (AMD EPYC)."]}}